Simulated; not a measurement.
{"formula": "(NH4)2VO(P2O7)", "space_group": "P4bm", "property": "Bader charges", "method": {"name": "r²SCAN+U+rVV10 (U = 1 eV on V), with Bader's analysis of the density", "program": "our DFT code", "known_error": "In our tests on over 100 crystals, our DFT code's and VASP's mean charges of an element differed by 0.01 e in the median, and by about 0.3 e at most, in perchlorates, where our DFT code's match a calculation with all the electrons."}, "notes": ["Sites are numbered by element in the order of the structure's list, and are given only where an element's atoms differ by 0.05 e or more.", "A Bader charge is not an oxidation state: in a salt it's usually smaller, and in an alloy it also counts how the atoms share the space.", "Our own script averages the atoms' charges, and gives any maximum of the density on a bond between two like atoms of a non-metal or metalloid to those atoms.", "The remaining notes are on the crystal's structure and ground state.", "r²SCAN+U+rVV10 can choose the wrong magnetic order, or give one to a crystal that really has none.", "A U can give moments to a compound with one d electron that really has none, as it does the metal SrVO₃, and VO₂, whose ions really pair."], "structure": {"cell": {"a": 8.354, "c": 5.569}, "sites": [["N", "4c", 0.1687, 0.6687, 0], ["H", "4c", 0.1841, 0.6841, 0.1796], ["H", "4c", 0.2457, 0.7457, -0.0909], ["H", "8d", 0.0524, 0.6911, 0.9506], ["V", "2a", 0, 0, 0.4861], ["P", "4c", 0.3714, 0.8714, 0.4971], ["O", "2a", 0, 0, 0.7709], ["O", "2b", 0.5, 0, 0.3991], ["O", "4c", 0.3715, 0.8715, 0.7668], ["O", "8d", 0.076, 0.214, 0.3834]], "relaxed_in": "r²SCAN+U+rVV10 (U = 1 eV on V)", "starting_structure": "a calculated one from the Materials Project"}, "values": {"mean_charges_e": {"N": -1.18, "H": 0.51, "V": 2.16, "P": 3.88, "O": -1.45}, "charges_of_unlike_sites_e": {"O1": -0.84, "O2": -1.62, "O3": -1.54, "O4": -1.51}, "mean_basin_volumes_Å3": {"N": 14.8, "H": 2.5, "V": 8.3, "P": 2.9, "O": 16.3}}, "ground_state": {"method": "r²SCAN+U+rVV10", "program": "our DFT code", "energy_above_hull_meV_per_atom": 14, "magnetic_order": "antiferromagnetic"}, "run_times": {"this_property": ["Our DFT code, r²SCAN+U+rVV10 single point with Bader charges (42 atoms, 175 k-points, spin-polarised): 75 s on 16 vCPUs (AMD EPYC)."]}}